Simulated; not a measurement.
{"formula": "GdAlO3", "space_group": "Pnma", "property": "relaxed structure and ground state", "method": {"name": "revPBE+D3", "program": "dft", "in_general": "The crystal is relaxed with density functional theory in a plane-wave PAW code, using revPBE+D3, with spin. That is revPBE, a GGA functional, with the D3(BJ) correction for dispersion forces. DFT starts from a learned potential's guess (PET-MAD or PET-OMat) where that lies near the starting structure, and from the starting structure too where the guess goes far. A few collinear magnetic orders are tried wherever a moment survives, and the relaxation keeps the starting symmetry unless such an order lowers it. All this is at 0 K, for perfectly ordered crystals, without zero-point energy, spin–orbit coupling or a Hubbard U."}, "values": {"volume_Å3_per_atom": 10.38, "density_g_per_cm3": 7.43, "formation_energy_eV_per_atom": -3.303, "band_gap_eV": 3.43, "least_direct_gap_eV": 3.44, "magnetic_order": "antiferromagnetic", "net_spin_moment_μB_per_formula_unit": 0.0, "largest_atomic_spin_moment_μB": 6.8}, "structure": {"cell": {"a": 5.314, "b": 7.448, "c": 5.247}, "sites": [["Gd", "4c", 0.0411, 0.25, 0.4908], ["Al", "4a", 0, 0, 0], ["O", "4c", 0.4845, 0.25, 0.5763], ["O", "8d", 0.213, 0.5404, 0.7133]], "relaxed_in": "revPBE+D3", "starting_structure": "a measured one from the Crystallography Open Database", "before_relaxation": {"space_group": "Pnma", "cell": {"a": 5.305, "b": 7.449, "c": 5.254}, "sites": [["Gd", "4c", 0.0378, 0.25, 0.4919], ["Al", "4a", 0, 0, 0], ["O", "4c", 0.4861, 0.25, 0.5721], ["O", "8d", 0.215, 0.5382, 0.7153]]}}, "measured": ["Measured at 295 K: a = 5.305 Å, b = 7.449 Å and c = 5.254 Å (Acta Crystallographica C, 2004; COD 2014561). The relaxed volume is the same. In the measured cell, the relaxed fractional coordinates put every atom within 0.03 Å of its measured place."], "notes_on_the_results": {"notes": ["Relaxed GdAlO₃: space group Pnma, 20 atoms in the primitive cell, 10.38 Å³ per atom, 7.43 g/cm³", "Neighbours: Gd has 10 O (8 at 2.29 to 2.62 and 2 at 2.99 Å) [2 more O at 3.18 Å]. Al has 6 O (4 at 1.91 and 2 at 1.92 Å) [AlO₆ octahedron]. O1 has 2 Al at 1.91 Å (155° apart) and 4 Gd (1 at 2.29, 1 at 2.40 and 2 at 2.99 Å). O2 has 2 Al at 1.91 and 1.92 Å (155° apart) and 3 Gd (1 at 2.33, 1 at 2.50 and 1 at 2.62 Å). The shortest Gd–Al distance is 3.07 Å, Gd–Gd 3.67 Å and Al–Al 3.72 Å.", "Formation energy: −3.303 eV per atom, from hcp Gd (space group P6_3/mmc, antiferromagnetic in revPBE+D3, unlike the real metal), fcc Al (space group Fm-3m) and O₂ molecules.", "Magnetism: antiferromagnetic, with no net moment. Spins are opposed in all of the Gd–Gd pairs at 3.67 Å and in all at 3.75 Å. The spins form alternating (110) layers, 2.2 Å apart. The pairs that O bridges at over 140° are Gd–O–Gd at 5.07 to 5.31 Å (161 to 167°), all parallel. The moments within atomic spheres, whose radii are about 0.4 of each atom's shortest bond and so grow with it, are Gd ±6.80 μB.", "This is the lowest state found from 13 collinear starts. On the structure relaxed from parallel spins, rougher runs with fewer k-points give the states these energies in meV per Gd, by the share of Gd–Gd pairs that are opposed: this order (all at 3.67 Å, all at 3.75 Å, none at 5.07 Å, none at 5.25 Å and none at 5.31 Å), −3.9; all at 3.67 Å, half at 3.75 Å, half at 5.07 Å, none at 5.25 Å and none at 5.31 Å, −3.2; half at 3.67 Å, all at 3.75 Å, half at 5.07 Å, all at 5.25 Å and all at 5.31 Å, −2.7; all at 3.67 Å, none at 3.75 Å, all at 5.07 Å, none at 5.25 Å and none at 5.31 Å, −2.6; parallel, 0. With the full k-points, and relaxed only where that promised a gain, this state lies 3.9 meV per Gd below parallel spins. This order promised next to none, so its structure is the one to which the parallel start relaxed. The list leaves out further states, from −2.4 up.", "Band gap (revPBE+D3): 3.43 eV, indirect, from Γ to the zone-boundary point k = (0.5, 0, 0). The least direct gap is 3.44 eV, at Γ. Here k is in the reciprocal axes of the conventional cell."]}, "run_times": {"this_calculation": ["revPBE+D3 single point, 16 runs (spin-polarised): from 17 s (20 atoms, 36 k-points, light settings) to 1.8 min (20 atoms, 200 k-points) on 4 vCPUs (Intel Xeon), summing to 9.6 min.", "revPBE+D3 single point, 3 runs (spin-polarised): from 6 s (40 atoms, 16 k-points, light settings) to 38 s (20 atoms, 200 k-points) on 16 vCPUs, summing to 50 s.", "revPBE+D3 relaxation (20 atoms, 54 k-points, spin-polarised, 5 steps): 14 s on 16 vCPUs (AMD EPYC).", "revPBE+D3 single point with band energies, 3 runs (20 atoms, 200 k-points, spin-polarised): from 16 s (bands at 20 k-points) to 32 s (bands at 8 k-points) on 16 vCPUs, summing to 80 s.", "s-dftd3, D3 dispersion energies at several volumes (20 atoms): 1 s on 4 vCPUs (AMD EPYC).", "Together these used 77 vCPU-minutes."]}}